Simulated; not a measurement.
{"material": "amorphous SiO₂/largely crystalline HfO₂ with an oxide layer of 75% Sc and 25% Mg", "family": "dipole layers between amorphous silica and largely crystalline hafnia", "design": {"dopant": "Mg", "codopant": "Sc", "share": 75}, "added_cations_1e14_per_cm2": {"Mg": 1.81, "Sc": 5.44}, "method": "Learned potentials made this structure. NEP89 quenched the two films, and PET-MAD relaxed them, and then, with every mass set to 25 u, melted the middle of the stack at 5000 K, held it at 3200 K for 4.5 ps, cooled it to 1400 K in 9 ps and then to 100 K, and relaxed it. r²SCAN at 500 eV (PAW, Γ point, dipole correction) then relaxed it for up to 12 steps, towards 0.12 eV/Å. Atoms tagged 0 stayed where the potentials put them, and those tagged 2 moved as one body. The undoped stacks' and crystalline oxides' values were calculated beforehand in the DFT code, with the same PAW files. A threshold shift is the vacuum step of a blank, which is the same stack with a layer of HfO₂, less this stack's.", "check_against_measurements": "This method missed its check: for six elements, differences between mean shifts were 0.32 V off, where 0.25 was allowed and predicting no change gives 0.44. That supports a large change's direction, and not its size. The other quantities are unchecked. Measured with Sc alone, in other stacks: −0.05 V for a whole film of its oxide, with fixed charge taken out (Adachi et al., ECS Transactions 11(4), 157, 2007).", "limits": "There is no silicon channel, gate metal or fixed charge, and the layer was put at the interface by hand. The potentials have no explicit long-range electrostatics. PET-MAD's energies favour large dipoles more than r²SCAN's do, so it probably exaggerates differences between layers. The slab's free faces can set its gap. The melt's height is fixed by an assumed volume for each oxide, which the added thickness mostly repeats.", "note": "This is one small glass. Its step scatters from glass to glass by 0.6 to 1.2 V, depending on the layer, so only the mean of many is a prediction. A state's shares are as the DFT code divides it among the atoms, and another division would give other shares.", "zero_of_the_shifts": "The blank only adds HfO₂ to HfO₂, which should shift nothing, yet its vacuum step lies 0.26 ± 0.05 V from that of the stack with no layer, for an unknown cause. So the zero of these shifts is unsure by about that much, and those from the blank were mostly more negative than the measured ones. This layer's mean shift is negative from the blank and positive from the stack with no layer, so the calculation doesn't show which way it moves a threshold.", "threshold_shift_of_all_cells_V": {"mean": -0.183, "standard_error": 0.07, "cells": 128, "mean_from_the_stack_with_no_layer": 0.082}, "r2SCAN": {"vacuum_step_hafnia_less_silica_eV": -1.681, "slab_gap_eV": 4.042, "highest_filled_state_shares": {"Si": 0.0, "O": 0.95, "Hf": 0.05, "Mg": 0.0, "Sc": 0.0}, "lowest_empty_state_shares": {"Si": 0.0, "O": 0.39, "Hf": 0.61, "Mg": 0.0, "Sc": 0.0}, "threshold_shift_V": -0.098, "largest_force_left_eV_per_angstrom": 0.992, "dopants": {"Mg": {"effective_coordination_number": 5.09, "oxygen_bond_angstrom": 2.111, "share_of_its_oxygens_on_Si": 0.18, "share_of_its_oxygens_on_Hf": 0.82}, "Sc": {"effective_coordination_number": 4.44, "oxygen_bond_angstrom": 2.062, "share_of_its_oxygens_on_Si": 0.43, "share_of_its_oxygens_on_Hf": 0.57}}, "Si_O_Si_bridges": 43, "oxygens_on_one_Si": 11, "O_O_bonds": 0}, "structure_from_the_learned_potentials": {"cell_angstrom": [10.5, 10.5, 29.0], "elements": "Si O O Si O O O O O O O O O O Si O O O O Si O Si O Si O O O Si O O Si O Si Si O O O O O Si O O Si Si Si Si Si O O O O O O Si Si O O O Si Si Si Si O O O O O O Si Si O O O O O Hf O O Hf Hf O O O Hf Hf O Hf O Hf O O Hf O O O O O O O O O O Hf Hf O Hf O Hf Hf Hf O O Hf O O O O O O O O Hf O O O O O O Hf O O Hf O Hf Hf O Hf O Hf Hf Hf O O O Mg O O O Sc Sc O Sc Mg O Sc O O O O O Sc Sc O", "tags": "0110000011001011011111110101001001100110111010111110011011000011000001101222211212122212221112222212212111211111211122111211212112221111222121221111111111111111111", "positions_angstrom": [[5.218, 5.362, 8.192], [2.019, 8.487, 12.449], [8.627, 3.532, 9.565], [4.324, 3.213, 6.303], [1.137, 1.319, 6.119], [6.629, 0.207, 6.322], [0.399, 10.289, 8.273], [4.559, 6.758, 7.633], [0.532, 4.626, 9.687], [4.424, 2.293, 12.152], [2.836, 3.386, 5.662], [2.194, 7.564, 6.849], [2.598, 6.524, 10.833], [7.838, 1.337, 8.439], [1.444, 3.285, 9.532], [8.739, 6.084, 10.083], [4.456, 1.588, 6.432], [9.091, 8.779, 10.038], [5.02, 7.138, 11.902], [10.303, 1.83, 11.565], [5.028, 5.533, 9.802], [4.422, 9.834, 9.693], [3.521, 0.017, 10.83], [6.156, 10.486, 14.042], [0.028, 6.51, 5.701], [1.139, 8.529, 9.98], [10.154, 7.907, 7.854], [1.421, 7.61, 11.27], [5.563, 3.87, 5.427], [4.366, 4.037, 7.726], [3.328, 3.451, 11.975], [4.326, 9.26, 6.481], [7.028, 4.199, 6.129], [9.466, 4.875, 9.302], [10.396, 7.125, 11.726], [3.38, 8.829, 8.845], [7.637, 2.713, 6.337], [5.71, 9.156, 10.519], [5.895, 8.996, 13.351], [1.472, 2.885, 6.398], [4.079, 4.896, 12.191], [7.628, 7.728, 11.833], [6.109, 8.33, 11.862], [0.607, 7.782, 6.531], [2.279, 8.32, 15.243], [0.201, 0.11, 6.652], [8.961, 7.423, 10.965], [8.879, 9.948, 17.649], [9.988, 3.106, 12.51], [6.64, 3.466, 12.996], [6.535, 0.865, 12.735], [1.792, 2.91, 7.989], [9.182, 0.542, 6.34], [4.154, 6.088, 11.064], [7.988, 2.076, 9.861], [9.522, 5.233, 7.75], [4.715, 0.494, 14.624], [2.755, 3.488, 10.474], [10.381, 8.952, 9.086], [7.81, 1.194, 6.837], [5.103, 0.162, 6.874], [3.623, 8.076, 7.42], [0.648, 2.066, 10.191], [6.538, 2.314, 10.554], [5.194, 0.178, 8.481], [0.514, 9.245, 5.817], [6.644, 5.122, 7.424], [0.252, 3.848, 5.925], [9.777, 5.136, 6.163], [6.065, 2.258, 12.099], [2.391, 3.522, 13.302], [8.309, 4.967, 5.441], [2.019, 10.121, 17.718], [5.441, 8.436, 21.748], [5.442, 5.717, 21.564], [1.944, 6.972, 23.145], [1.943, 5.718, 21.564], [4.566, 1.223, 17.519], [0.287, 8.839, 17.82], [5.439, 1.716, 23.137], [9.374, 7.377, 18.082], [3.689, 0.423, 23.502], [3.775, 6.926, 19.844], [7.19, 9.554, 22.034], [0.191, 4.309, 22.051], [1.938, 3.191, 21.755], [3.656, 8.312, 18.404], [7.187, 2.863, 23.571], [8.938, 1.716, 23.14], [8.94, 3.194, 21.758], [5.129, 5.251, 15.005], [3.351, 0.534, 16.072], [6.989, 1.681, 19.177], [7.19, 8.118, 23.567], [1.934, 0.468, 21.55], [8.945, 5.722, 21.57], [8.937, 0.469, 21.551], [1.943, 8.438, 21.747], [0.176, 4.987, 19.91], [0.188, 2.863, 23.573], [5.439, 0.465, 21.55], [9.044, 4.737, 17.638], [3.69, 4.306, 22.044], [2.044, 0.662, 19.511], [1.456, 2.318, 18.745], [5.37, 5.624, 19.317], [3.692, 8.12, 23.566], [3.534, 3.091, 18.129], [8.832, 5.738, 19.366], [6.84, 4.244, 14.775], [2.12, 4.612, 17.786], [3.629, 4.428, 19.904], [5.441, 6.97, 23.146], [5.344, 4.034, 18.023], [7.305, 9.741, 19.873], [3.622, 9.736, 19.906], [7.187, 0.422, 23.506], [3.694, 5.675, 23.518], [5.478, 9.324, 18.162], [6.879, 7.729, 16.241], [10.281, 1.845, 15.599], [3.692, 9.554, 22.03], [7.269, 4.492, 19.859], [2.53, 2.321, 16.286], [7.192, 5.675, 23.524], [0.775, 0.928, 12.526], [8.942, 8.441, 21.756], [0.164, 10.034, 19.714], [8.754, 0.653, 19.409], [5.441, 3.19, 21.752], [0.199, 5.675, 23.527], [1.937, 1.716, 23.138], [9.263, 2.053, 18.068], [5.381, 0.53, 19.345], [7.327, 8.46, 17.959], [3.556, 8.669, 16.316], [0.192, 9.556, 22.032], [0.186, 0.421, 23.507], [8.944, 6.973, 23.152], [2.038, 5.714, 19.435], [7.19, 4.308, 22.049], [7.317, 2.861, 16.109], [3.688, 2.864, 23.567], [0.196, 8.119, 23.566], [3.34, 5.168, 14.135], [0.411, 4.466, 15.492], [8.904, 1.252, 10.932], [0.81, 8.046, 15.985], [0.424, 3.126, 17.177], [0.57, 2.953, 14.116], [2.954, 6.986, 14.637], [9.688, 5.878, 16.059], [7.318, 3.317, 18.094], [8.275, 5.518, 14.839], [2.456, 10.344, 12.506], [2.232, 9.853, 14.631], [7.052, 6.911, 19.202], [7.332, 0.05, 15.121], [1.633, 7.575, 18.62], [4.726, 6.694, 17.622], [8.524, 1.221, 16.185], [5.074, 7.148, 15.73], [3.772, 1.789, 19.754]]}, "structure_after_r2SCAN": {"cell_angstrom": [10.5, 10.5, 29.0], "elements": "Si O O Si O O O O O O O O O O Si O O O O Si O Si O Si O O O Si O O Si O Si Si O O O O O Si O O Si Si Si Si Si O O O O O O Si Si O O O Si Si Si Si O O O O O O Si Si O O O O O Hf O O Hf Hf O O O Hf Hf O Hf O Hf O O Hf O O O O O O O O O O Hf Hf O Hf O Hf Hf Hf O O Hf O O O O O O O O Hf O O O O O O Hf O O Hf O Hf Hf O Hf O Hf Hf Hf O O O Mg O O O Sc Sc O Sc Mg O Sc O O O O O Sc Sc O", "tags": "0110000011001011011111110101001001100110111010111110011011000011000001101222211212122212221112222212212111211111211122111211212112221111222121221111111111111111111", "positions_angstrom": [[5.218, 5.362, 8.192], [1.88, 8.398, 12.619], [8.42, 3.58, 9.5], [4.324, 3.213, 6.303], [1.137, 1.319, 6.119], [6.629, 0.207, 6.322], [0.399, 10.289, 8.273], [4.559, 6.758, 7.633], [0.448, 4.586, 9.687], [4.174, 2.25, 12.201], [2.836, 3.386, 5.662], [2.194, 7.564, 6.849], [2.596, 6.545, 10.885], [7.838, 1.337, 8.439], [1.338, 3.226, 9.515], [8.7, 6.076, 10.029], [4.456, 1.588, 6.432], [9.093, 8.753, 10.031], [4.971, 7.136, 11.957], [10.031, 1.852, 11.416], [5.032, 5.594, 9.793], [4.428, 9.826, 9.651], [3.507, 0.07, 10.711], [6.5, 10.542, 13.663], [0.028, 6.51, 5.701], [1.121, 8.634, 10.148], [10.154, 7.907, 7.854], [1.378, 7.539, 11.334], [5.563, 3.87, 5.427], [4.366, 4.037, 7.726], [3.165, 3.506, 11.988], [4.326, 9.26, 6.481], [7.028, 4.199, 6.129], [9.389, 4.826, 9.282], [10.357, 7.03, 11.705], [3.38, 8.829, 8.845], [7.637, 2.713, 6.337], [5.651, 9.056, 10.471], [6.06, 8.933, 13.346], [1.472, 2.885, 6.398], [4.129, 4.806, 12.104], [7.604, 7.653, 11.774], [6.101, 8.27, 11.809], [0.607, 7.782, 6.531], [2.535, 8.496, 14.384], [0.201, 0.11, 6.652], [8.938, 7.381, 10.917], [9.161, 10.169, 16.962], [9.781, 3.246, 12.142], [6.54, 3.179, 12.832], [6.288, 0.631, 12.175], [1.792, 2.91, 7.989], [9.182, 0.542, 6.34], [4.159, 6.048, 11.096], [7.742, 2.15, 9.817], [9.522, 5.233, 7.75], [5.361, 0.698, 14.54], [2.63, 3.413, 10.469], [10.381, 8.952, 9.086], [7.81, 1.194, 6.837], [5.103, 0.162, 6.874], [3.623, 8.076, 7.42], [0.443, 2.012, 10.05], [6.214, 2.414, 10.332], [5.194, 0.178, 8.481], [0.514, 9.245, 5.817], [6.644, 5.122, 7.424], [0.252, 3.848, 5.925], [9.777, 5.136, 6.163], [5.788, 2.144, 11.879], [2.104, 3.756, 13.17], [8.309, 4.967, 5.441], [2.299, 10.34, 17.018], [5.77, 8.596, 21.043], [5.771, 5.878, 20.859], [2.273, 7.132, 22.441], [2.272, 5.878, 20.859], [4.639, 1.314, 17.046], [0.639, 9.055, 17.089], [5.768, 1.876, 22.432], [9.676, 7.588, 17.461], [4.018, 0.584, 22.797], [4.091, 7.139, 19.081], [7.519, 9.714, 21.329], [0.52, 4.469, 21.346], [2.267, 3.352, 21.05], [4.001, 8.545, 17.597], [7.516, 3.024, 22.866], [9.267, 1.877, 22.435], [9.269, 3.355, 21.054], [5.319, 5.343, 14.66], [3.64, 0.902, 15.36], [7.303, 1.838, 18.579], [7.519, 8.278, 22.863], [2.263, 0.628, 20.846], [9.274, 5.883, 20.865], [9.266, 0.63, 20.846], [2.272, 8.599, 21.042], [0.516, 5.074, 19.08], [0.517, 3.023, 22.868], [5.768, 0.626, 20.845], [9.093, 4.953, 17.054], [4.019, 4.466, 21.339], [2.422, 0.909, 18.787], [1.904, 2.53, 17.837], [5.713, 5.871, 18.623], [4.021, 8.28, 22.862], [3.948, 3.314, 17.493], [9.135, 5.964, 18.72], [6.876, 4.176, 14.452], [2.62, 4.912, 17.002], [3.97, 4.648, 19.209], [5.77, 7.13, 22.442], [5.738, 4.261, 17.344], [7.63, 9.87, 19.191], [3.935, 9.914, 19.178], [7.516, 0.582, 22.802], [4.023, 5.835, 22.814], [5.859, 9.55, 17.4], [7.483, 7.66, 15.571], [10.557, 2.49, 15.137], [4.02, 9.715, 21.325], [7.569, 4.709, 19.24], [3.472, 2.91, 15.442], [7.521, 5.835, 22.819], [0.386, 0.774, 12.255], [9.271, 8.601, 21.051], [0.515, 10.253, 19.037], [9.082, 0.805, 18.753], [5.77, 3.351, 21.047], [0.528, 5.836, 22.822], [2.266, 1.876, 22.434], [9.636, 2.34, 17.61], [5.696, 0.699, 18.711], [7.636, 8.612, 17.272], [3.863, 8.89, 15.553], [0.521, 9.717, 21.327], [0.515, 0.582, 22.802], [9.273, 7.134, 22.447], [2.397, 5.943, 18.706], [7.519, 4.469, 21.344], [7.592, 2.806, 15.691], [4.017, 3.024, 22.863], [0.524, 8.28, 22.861], [3.256, 4.964, 14.554], [0.55, 5.215, 15.244], [8.583, 1.299, 10.908], [1.109, 8.5, 15.252], [0.543, 3.688, 16.801], [0.149, 3.91, 13.753], [3.195, 6.997, 14.253], [9.4, 6.303, 15.492], [7.658, 3.497, 17.564], [8.527, 5.151, 14.134], [2.075, 10.385, 12.014], [2.686, 10.196, 13.965], [7.39, 7.139, 18.59], [7.9, 0.234, 14.343], [1.97, 7.746, 17.842], [5.23, 7.018, 16.932], [8.953, 1.421, 15.556], [5.343, 7.319, 14.947], [4.103, 2.029, 19.226]]}, "run_times": ["melt and quench of 2 cells with the learned potential PET-MAD, 64 runs (163 atoms): 2,967 to 6,470 s each on 4 vCPUs (AMD EPYC, Intel Xeon).", "r²SCAN relaxation, 128 runs (163 atoms): 99 to 826 s each on 16 vCPUs (AMD EPYC, Intel Xeon).", "HSE06 single point, 4 runs (163 atoms): 669 to 952 s each on 16 vCPUs (Intel Xeon)."]}